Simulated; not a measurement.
{"property": "the formation energy and dipole of a step, from a vicinal face", "crystal": "RuAl, in the B2 structure", "terrace": "(110)", "step": "the step along [1-10]", "vicinal_face": "(5 5 -1)", "PBEsol_sizes_ang": {"terraces' width": 14.89, "step's period": 4.21, "step's height": 2.11}, "series": ["The step along [1-10] on RuAl(110), by the terraces' width", "The step along [1-10] between (110) terraces, on the (5 5 -1) faces of B2 crystals, by the crystal"], "method": "Plane-wave PAW DFT in VASP 6.6.1, in r²SCAN+rVV10, PBEsol, RPBE and LDA, with the datasets Al and Ru (made for PBE), a cutoff of 400 eV and 0.3 eV of first-order Methfessel–Paxton smearing, from which the energies are extrapolated to none. In rVV10, b is 11.95. PBEsol relaxed the atoms, keeping their symmetry, until no force passed 0.009 eV/Å, with rough real-space projectors and 14 k-points in the whole zone. Each method's energy is a single point on that structure, stretched to the method's own bulk lattice, on 64 k-points in PBEsol and as dense a mesh in the others. Each slab's energy includes a small correction for the truncation of its Ewald sum. The runs have no spin. There is no spin–orbit, zero-point or thermal term. No reconstruction was tried, though some real faces and edges have one.", "definitions": "A vicinal face is a regular staircase of terraces and steps, each one layer high. The step's energy is the face's energy less that of its terraces, for each period or length of step, so it includes the steps' interaction at this spacing. The terraces' part is read from a straight line through the energies of relaxed flat slabs of 4 to 12 layers, whose single points have 874 k-points, at as many Ru atoms for the area projected on the terrace. That fit, and the mean that gives the terrace's work function, weight the thicker slabs more. The edge can end at different rows of atoms, and 2 such endings are given, from the lowest in PBEsol up. No edge with partly filled rows or swapped atoms was tried. An edge with more or less Al has an energy that depends on the chemical potentials. It's given midway between the limits that the pure elements set at 0 K, and at each limit, though other compounds may narrow that range. The dipole is the fall in the work function from the flat terrace's, times the face's area for each period of step and the vacuum's permittivity, and is positive with its positive end outward. Each slab was cut from the bulk crystal with a centre of inversion, so that its two faces are alike, and no atom is held. Lengths are in Å, and atoms are listed from the outermost in. Neighbours are those within 3.09 Å as cut. An atom's move and the mean change in its distances to them are from the slab as cut. Its d centre is the mean energy of its filled d states, relative to the Fermi level.", "known_errors": "This method missed our check against 13 measured step energies, some of which are free energies at high temperature. r²SCAN+rVV10's median error was 17% (PBEsol 11%, LDA 14%, RPBE 41%), within our mark of 20%, but only 61% of clearly different pairs came in the right order, where we asked for 80%. Its eight values on Cu, Ag, Pt and Pb were all within 20%, and two on TiN(100) within 31%. On Nb(110) it was five times the measured value, whose surface probably held oxygen. Its dipoles were 28% under the measured one on Cu(111), and 76% under on Pt(111). In PBEsol tests, steps' energies on Cu(111), Cu(100), Ru(0001), Mo(110) and Ir(111) stayed within ±1.5% in slabs 16 to 24 Å thick. Al's were up to 17% higher at 18 Å than at 24 Å with a denser k-mesh and wider smearing, and their dipoles were up to 3.5 times as large, or of the other sign. From 24 to 36 Å, four of Al's then stayed within ±3%, though their dipoles still moved by 10 to 28%. One on Ir(110) varied by ±9% from 18 to 30 Å, one on Pb(100) by ±10% from 18 to 24 Å, and one on Pb(111) by ±13% from 18 to 36 Å. On wide terraces of Cu and Ag, a k-mesh 1.7 times as dense each way moved them by 1 to 3%. Relaxing in each method moved those on Cu, Ru, Mo and TiN(100) by at most 0.5%. None of 13 steps found a lower structure when shaken in a cell twice as long.", "endings": [{"ending": "the first, in which the atom with fewest neighbours is Al, with 7, and each period has 0.5 more Al atoms than the crystal and its terraces would have", "step_energy_meV_per_period": {"r²SCAN+rVV10": 221, "PBEsol": 160, "RPBE": 177, "LDA": 119}, "step_energy_meV_per_ang": {"r²SCAN+rVV10": 52.5, "PBEsol": 38.1, "RPBE": 41.3, "LDA": 28.4}, "agreement": "The methods agree on its sign, and their range is 60% of their mean.", "step_energy_at_the_Ru-rich_limit_meV_per_period": {"r²SCAN+rVV10": 571, "PBEsol": 467, "RPBE": 491, "LDA": 433}, "step_energy_at_the_Al-rich_limit_meV_per_period": {"r²SCAN+rVV10": -129, "PBEsol": -147, "RPBE": -138, "LDA": -195}, "changes_in_PBEsol's_energy_per_period_in_numerical_checks": {"a slab about 13 Å thick in place of 18": "+61 meV (38%)", "a k-mesh about 1.25 times as coarse each way": "+3 meV (2%)", "the two flat slabs of the nearest thicknesses in place of the line through all": "-3 meV (2%)"}, "trial_with_spin": "In r²SCAN+rVV10, on the relaxation's k-mesh and begun with 1 μB on each transition-metal atom, the thinner slab kept up to 0.07 μB on an atom, and changed in energy by +0 meV for each period of step, with its terrace and all that lies beneath.", "vicinal_face's_surface_energy_J_per_m2": {"r²SCAN+rVV10": 2.739, "PBEsol": 2.545, "RPBE": 2.088, "LDA": 2.636}, "vicinal_face's_work_function_eV": {"r²SCAN+rVV10": 4.78, "PBEsol": 4.75, "RPBE": 4.54, "LDA": 4.92}, "step_dipole_debye_per_period": {"r²SCAN+rVV10": 0.082, "PBEsol": 0.097, "RPBE": 0.07, "LDA": 0.111}, "change_in_PBEsol's_dipole_on_the_thinner_slab": "+0.000 debye (0%)", "in_PBEsol": {"missing_neighbours_per_period_beyond_the_terraces'": 4.0, "fall_in_the_step's_energy_by_relaxation_meV_per_period": 90, "slab": {"face": "(5 5 -1)", "atoms": {"Al": 43, "Ru": 42}, "thickness_in_the_terrace's_layers": 8.4, "cell_ang": [[4.211, 0.0, 0.0], [2.105, 15.036, 0.0], [0.0, 0.0, 29.5]], "upper_face's_atoms_that_lack_neighbours": ["Al at 2.11 1.68 23.36; 7 neighbours; moved by +0.00 -0.09 -0.15; bonds -2.5%", "Ru at 4.21 0.24 23.24; 9 neighbours; moved by +0.00 -0.06 -0.06; bonds -0.7%; d centre -1.80 eV", "Al at 4.21 13.82 23.03; 10 neighbours; moved by +0.00 -0.04 -0.06; bonds -0.7%", "Ru at 2.11 12.37 22.83; 10 neighbours; moved by +0.00 -0.02 -0.05; bonds -0.6%; d centre -1.85 eV", "Al at 4.21 10.90 22.64; 10 neighbours; moved by +0.00 -0.01 -0.03; bonds -0.4%", "Ru at 2.11 9.44 22.43; 10 neighbours; moved by +0.00 +0.01 -0.03; bonds -0.4%; d centre -1.84 eV", "Al at 4.21 7.98 22.25; 10 neighbours; moved by +0.00 +0.02 -0.01; bonds -0.2%", "Ru at 2.11 6.51 22.02; 10 neighbours; moved by +0.00 +0.03 -0.03; bonds -0.5%; d centre -1.84 eV", "Al at 4.21 5.06 21.86; 10 neighbours; moved by +0.00 +0.05 +0.03; bonds +0.1%", "Ru at 2.11 3.58 21.68; 11 neighbours; moved by +0.00 +0.04 +0.05; bonds +0.4%; d centre -1.91 eV", "Al at 4.21 2.07 21.44; 13 neighbours; moved by +0.00 +0.00 +0.02; bonds -0.1%"]}}}, {"ending": "the second, in which the atom with fewest neighbours is Ru, with 7, and each period has 0.5 fewer Al atoms than the crystal and its terraces would have", "step_energy_meV_per_period": {"r²SCAN+rVV10": 1670, "PBEsol": 1622, "RPBE": 1418, "LDA": 1671}, "step_energy_meV_per_ang": {"r²SCAN+rVV10": 396.1, "PBEsol": 385.1, "RPBE": 332.0, "LDA": 398.9}, "agreement": "The methods agree on its sign, and their range is 16% of their mean.", "step_energy_at_the_Ru-rich_limit_meV_per_period": {"r²SCAN+rVV10": 1319, "PBEsol": 1314, "RPBE": 1103, "LDA": 1357}, "step_energy_at_the_Al-rich_limit_meV_per_period": {"r²SCAN+rVV10": 2020, "PBEsol": 1929, "RPBE": 1733, "LDA": 1985}, "changes_in_PBEsol's_energy_per_period_in_numerical_checks": {"a slab about 13 Å thick in place of 18": "+53 meV (3%)", "a k-mesh about 1.25 times as coarse each way": "+1 meV (0%)", "the two flat slabs of the nearest thicknesses in place of the line through all": "-7 meV (0%)"}, "trial_with_spin": "In r²SCAN+rVV10, on the relaxation's k-mesh and begun with 1 μB on each transition-metal atom, the thinner slab kept up to 1.48 μB on an atom, and changed in energy by -183 meV for each period of step, with its terrace and all that lies beneath.", "vicinal_face's_surface_energy_J_per_m2": {"r²SCAN+rVV10": 3.105, "PBEsol": 2.915, "RPBE": 2.393, "LDA": 3.033}, "vicinal_face's_work_function_eV": {"r²SCAN+rVV10": 4.84, "PBEsol": 4.81, "RPBE": 4.58, "LDA": 5.0}, "step_dipole_debye_per_period": {"r²SCAN+rVV10": -0.021, "PBEsol": -0.018, "RPBE": -0.012, "LDA": -0.026}, "change_in_PBEsol's_dipole_on_the_thinner_slab": "+0.006 debye", "in_PBEsol": {"missing_neighbours_per_period_beyond_the_terraces'": 4.0, "fall_in_the_step's_energy_by_relaxation_meV_per_period": 300, "slab": {"face": "(5 5 -1)", "atoms": {"Ru": 43, "Al": 42}, "thickness_in_the_terrace's_layers": 8.6, "cell_ang": [[4.211, 0.0, 0.0], [2.105, 15.036, 0.0], [0.0, 0.0, 29.5]], "upper_face's_atoms_that_lack_neighbours": ["Al at 2.11 0.12 23.32; 9 neighbours; moved by +0.00 -0.17 +0.02; bonds -0.4%", "Ru at 4.21 1.59 23.18; 7 neighbours; moved by +0.00 -0.18 -0.33; bonds -5.5%; d centre -2.03 eV", "Ru at 2.11 13.84 23.01; 10 neighbours; moved by +0.00 -0.01 -0.08; bonds -1.5%; d centre -2.04 eV", "Al at 4.21 12.35 22.87; 10 neighbours; moved by +0.00 -0.03 -0.02; bonds -0.5%", "Ru at 2.11 10.92 22.62; 10 neighbours; moved by +0.00 +0.01 -0.05; bonds -0.6%; d centre -1.87 eV", "Al at 4.21 9.45 22.44; 10 neighbours; moved by +0.00 +0.01 -0.02; bonds -0.3%", "Ru at 2.11 7.99 22.22; 10 neighbours; moved by +0.00 +0.03 -0.03; bonds -0.5%; d centre -1.84 eV", "Al at 4.21 6.53 22.03; 10 neighbours; moved by +0.00 +0.04 -0.02; bonds -0.6%", "Ru at 2.11 5.07 21.84; 10 neighbours; moved by +0.00 +0.06 +0.00; bonds -0.5%; d centre -1.82 eV", "Ru at 2.11 2.09 21.69; 13 neighbours; moved by +0.00 +0.02 +0.27; bonds +1.4%; d centre -2.40 eV", "Al at 4.21 3.65 21.62; 11 neighbours; moved by +0.00 +0.11 -0.01; bonds +0.1%"]}}}], "terrace's_surface_energy_J_per_m2": {"r²SCAN+rVV10": 2.71, "PBEsol": 2.529, "RPBE": 2.064, "LDA": 2.632}, "terrace's_work_function_eV": {"r²SCAN+rVV10": 4.83, "PBEsol": 4.8, "RPBE": 4.58, "LDA": 4.99}, "crystal's_formation_energy_eV_per_formula_unit": {"r²SCAN+rVV10": -1.4, "PBEsol": -1.23, "RPBE": -1.26, "LDA": -1.26}, "bulk_lattices_ang": {"r²SCAN+rVV10": {"a": 2.981}, "PBEsol": {"a": 2.978}, "RPBE": {"a": 3.02}, "LDA": {"a": 2.961}}, "doubts": ["Some of these results are doubtful; see the notes after them."], "notes_on_the_results": {"doubts": ["Of the first ending: A numerical check moves PBEsol's 160 meV by 61 meV, so the values may be off by about as much.", "Of the second ending: In r²SCAN+rVV10, spin lowers the thinner slab by 183 meV for each period of step, so that method's values, which are without spin, aren't of its lowest state. The other methods weren't tried with spin. The thinner slab moves PBEsol's dipole of -0.018 debye by 0.006, so the dipoles are only rough."]}, "run_times": ["r²SCAN+rVV10 fit of a bulk lattice, in VASP, 3 runs (1 to 2 atoms): 104 to 517 s each on 16 vCPUs (AMD EPYC).", "PBEsol fit of a bulk lattice, in VASP, 3 runs (1 to 2 atoms): 15 to 189 s each on 16 vCPUs (AMD EPYC).", "RPBE fit of a bulk lattice, in VASP, 3 runs (1 to 2 atoms): 18 to 158 s each on 16 vCPUs (AMD EPYC, Intel Xeon).", "LDA fit of a bulk lattice, in VASP, 3 runs (1 to 2 atoms): 18 to 156 s each on 16 vCPUs (AMD EPYC).", "PBEsol relaxation of a slab, in VASP, 4 runs (61 to 85 atoms): 328 to 1,336 s each on 32 vCPUs (AMD EPYC).", "r²SCAN+rVV10 single point of a slab, in VASP, 6 runs (61 to 85 atoms): 182 to 4,518 s each on 32 vCPUs (AMD EPYC, Intel Xeon).", "PBEsol relaxation of a slab, in VASP, 9 runs (8 to 24 atoms): 111 to 1,452 s each on 16 vCPUs (AMD EPYC, Intel Xeon).", "r²SCAN+rVV10 single point of a slab, in VASP, 13 runs (8 to 24 atoms): 397 to 4,839 s each on 16 vCPUs (AMD EPYC, Intel Xeon).", "PBEsol single point of a slab, in VASP, 6 runs (61 to 85 atoms): 1,006 to 3,397 s each on 32 vCPUs (AMD EPYC).", "PBEsol single point of a slab, in VASP, 9 runs (8 to 24 atoms): 144 to 1,355 s each on 16 vCPUs (AMD EPYC, Intel Xeon).", "RPBE single point of a slab, in VASP, 2 runs (85 atoms): 2,379 to 2,466 s each on 32 vCPUs (AMD EPYC).", "RPBE single point of a slab, in VASP, 9 runs (8 to 24 atoms): 93 to 2,835 s each on 16 vCPUs (AMD EPYC, Intel Xeon).", "LDA single point of a slab, in VASP, 2 runs (85 atoms): 2,140 to 2,421 s each on 32 vCPUs (AMD EPYC).", "LDA single point of a slab, in VASP, 9 runs (8 to 24 atoms): 147 to 1,608 s each on 16 vCPUs (AMD EPYC, Intel Xeon)."]}